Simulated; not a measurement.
{"formula": "CaAl12Si4O27", "space_group": "P-3", "property": "relaxed structure and formation energy", "method": {"name": "r²SCAN", "program": "dft", "known_error": "On oxides and halides in our tests, it missed measured formation enthalpies by 0.07 eV per atom and volumes by 1% on average. Its competing phases and elements may have used one too. Put on one zero, their energies agreed within 0.13 meV per atom in nine of ten, but about one magnetic run in fifty ended in another state."}, "notes": ["A learned potential took the relaxation's first steps, and DFT finished it. No distortion of lower symmetry was looked for, except any that an order of spins or orbitals brings, so the crystal may be unstable against one.", "The hull is built from a list of measured and predicted phases of these elements, in the same method. Most of those were relaxed by a learned potential and then loosely by DFT, which in a few left the potential's cell as it was.", "A label such as Al1 counts that element's sites, in the structure's order.", "The measured crystal that matches it was made under high pressure, and may be only metastable at normal pressure.", "The formation energy is relative to fcc Ca, fcc Al, diamond Si and O₂ molecules.", "Our list of phases has no other structure of this formula, so none was compared.", "The gap in r²SCAN is typically 20 to 30% too narrow, by our tests."], "values": {"formation_energy_eV_per_atom": -3.227, "energy_above_hull_meV_per_atom": 27, "cohesive_energy_eV_per_atom": 6.42, "band_gap_eV": 6.45, "gap_is_direct": false, "least_direct_gap_eV": 6.55, "density_g_per_cm3": 3.87, "volume_Å3_per_atom": 8.86, "magnetic_order": "none", "dimensions_of_bonding": 3, "is_polar": false, "nearest_neighbours_Å": {"Si–O": 1.62, "Al–O": 1.78, "Ca–O": 2.56}, "neighbours": {"Ca": "12 O (6 at 2.56 and 6 at 2.91 Å) [CaO₁₂ cuboctahedron]", "Al1": "6 O at 1.83 to 2.12 Å [AlO₆ octahedron, uneven bonds, angles 81 to 100°]", "Al2": "6 O at 1.78 to 1.97 Å [AlO₆ octahedron, uneven bonds, angles 78 to 99°]", "Si1": "6 O (3 at 1.72 and 3 at 1.86 Å) [SiO₆ octahedron, angles 82 to 98°]", "Si2": "4 O (3 at 1.62 and 1 at 1.70 Å) [SiO₄ tetrahedron, angles 104 to 114°]", "O1": "6 Al at 2.12 Å", "O2": "1 Si at 1.70 Å and 3 Al at 1.95 Å", "O3": "3 Al (1 at 1.78, 1 at 1.87 and 1 at 1.88 Å) and 1 Ca at 2.56 Å", "O4 and O6": "1 Si at 1.62 to 1.72 Å and 2 Al at 1.83 to 1.96 Å", "O5": "1 Si at 1.86 Å, 3 Al (1 at 1.91, 1 at 1.94 and 1 at 1.97 Å) and 1 Ca at 2.91 Å"}, "shortest_distances_of_other_pairs_Å": {"Al–Si": 2.71, "Al–Al": 2.87, "Ca–Al": 3.23, "Si–Si": 3.55}, "lowest_mixture_of_other_formulas": [{"formula": "Al2SiO5", "space_group": "P-1", "share_of_atoms": 0.545, "formation_energy_eV_per_atom": -3.207, "structure_is_from": "the Materials Project"}, {"formula": "Al2O3", "space_group": "R-3c", "share_of_atoms": 0.303, "formation_energy_eV_per_atom": -3.308, "structure_is_from": "the Materials Project"}, {"formula": "Ca3Al2Si3O12", "space_group": "Ia-3d", "share_of_atoms": 0.151, "formation_energy_eV_per_atom": -3.313, "structure_is_from": "the Materials Project"}], "energy_above_that_mixture_meV_per_atom": 27}, "structure": {"cell": {"a": 7.232, "c": 8.61}, "sites": [["Ca", "1a", 0, 0, 0], ["Al", "6g", 0.0501, 0.2568, 0.3535], ["Al", "6g", 0.0859, 0.4532, 0.8652], ["Si", "2d", "1/3", "2/3", 0.1413], ["Si", "2d", "1/3", "2/3", 0.5535], ["O", "1b", 0, 0, 0.5], ["O", "2d", "1/3", "2/3", 0.7507], ["O", "6g", 0.045, 0.2252, 0.7587], ["O", "6g", 0.1039, 0.4918, 0.2383], ["O", "6g", 0.1551, 0.6984, 0.0008], ["O", "6g", 0.1648, 0.744, 0.5079]], "relaxed_in": "r²SCAN", "before_relaxation": {"source": "a measured one from the Crystallography Open Database", "space_group": "P-3", "cell": {"a": 7.223, "c": 8.614}, "sites": [["Ca", "1a", 0, 0, 0], ["Al", "6g", 0.0517, 0.2581, 0.3518], ["Al", "6g", 0.0852, 0.4508, 0.8657], ["Si", "2d", "1/3", "2/3", 0.1364], ["Si", "2d", "1/3", "2/3", 0.5533], ["O", "1b", 0, 0, 0.5], ["O", "2d", "1/3", "2/3", 0.753], ["O", "6g", 0.045, 0.231, 0.7548], ["O", "6g", 0.108, 0.494, 0.2375], ["O", "6g", 0.1515, 0.6943, 0.0012], ["O", "6g", 0.17, 0.7448, 0.5092]]}}, "measured": ["Measured at an unlisted temperature: a = 7.223 Å and c = 8.614 Å (Grey et al., Journal of Solid State Chemistry 153, 391, 2000; COD 1521069). That crystal was made under high pressure. The relaxed volume is 0.2% larger. In the measured cell, the relaxed fractional coordinates put every atom within 0.06 Å of its measured place."], "notes_on_the_results": {"notes": ["Through its 12 O, Ca shares faces with 6 Al, edges with 6 Al, and corners with 6 Al and 6 Si. Through its 6 O, Al1 shares edges with 1 Ca and 4 Al, and corners with 4 Al (Al–O–Al 123 to 180°) and 3 Si. Through its 6 O, Al2 shares a face with 1 Ca, edges with 3 Al and 2 Si, and corners with 1 Ca, 5 Al (Al–O–Al 123 to 162°) and 1 Si. Through its 6 O, Si1 shares edges with 6 Al, and corners with 3 Ca and 3 Al. Through its 4 O, Si2 shares corners with 9 Al.", "The relaxed crystal is itself among the listed phases, one from the Materials Project, and the Materials Project or the COD lists a sample in its space group.", "No moments survive from a start with parallel spins.", "The band gap is indirect, from a point near k = (0.53, −0.28, 0.22) to Γ. The least direct gap lies at Γ. Here k is in the reciprocal axes of the conventional cell."]}, "run_times": {"relaxation_and_ground_state": ["The learned potential PET-MAD, first guess at the structure, which DFT may not use (44 atoms): 17 s on 4 vCPUs (Intel Xeon).", "r²SCAN single point, 2 runs (44 atoms): 9 s (5×5×5 k-mesh) and 10 s (24 k-points, spin-polarised) on 16 vCPUs (AMD EPYC).", "r²SCAN relaxation (44 atoms, 24 k-points, 5 steps): 11 s on 16 vCPUs (AMD EPYC).", "r²SCAN single point with band energies, 3 runs (44 atoms, 24 k-points): from 8 s (bands at 19 k-points) to 15 s (bands at 41 k-points) on 16 vCPUs (AMD EPYC), summing to 32 s.", "Together these used 18 vCPU-minutes."]}}